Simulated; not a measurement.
{"property": "how strain changes a point defect's energies", "host": "fcc Au", "formula": "Au", "defect": "Cu on a site of Au", "symbol": "Cu_Au", "method": "Plane-wave PAW DFT, in a supercell of 108 sites with 6×6×6 k-points, Methfessel–Paxton smearing of 0.2 eV and the defect's own symmetry, at 0 K and without vibrations, dispersion or spin–orbit coupling. It started on that site and was rattled and relaxed, and no other site was searched. PBEsol relaxed the atoms to 0.005 eV/Å without strain, and to 0.01 at each strain of the series. r²SCAN and RPBE each moved the atoms again, without strain. Each method has its own lattice and elastic constants, and its cutoff's middle is 390 eV in PBEsol, 450 eV in r²SCAN and 390 eV in RPBE. Each relaxed cell was searched for lower electronic states of that symmetry. A strained one starts from the unstrained structure and magnetic order, so another form may come lower under strain. Dipoles come from the stress less the perfect supercell's, averaged over the defect's own symmetry.", "known_error": "On about 4×4×4 k-points the main method (PBEsol, or RPBE in Fe, Co and Ni) missed 63 measured volumes of solutes and vacancies in elemental metals by just over 25% of their mean size on average, with every clear sign right, which narrowly fails a mark that was set beforehand. It was worst in iron and for both vacancies that were checked, whose contractions came out about twice the measured ones. No compound was checked. The series' departures from straight lines depend on the k-mesh, and are unsure.", "definitions": "Strain and stress are positive in tension. The conventional cell's a lies along x and its b in the plane of x and y, and tensors are listed as xx, yy, zz, yz, xz and xy. The elastic dipole is minus the formation energy's slope in the strain, with the atoms' chemical potentials fixed. The relaxation volume is that energy's slope in the pressure, where 1 Å³ is 6.24 meV/GPa. It's the crystal's change of volume at a fixed number of sites. An atom's listed neighbours are only its nearest, and may leave out bonds that are over about a tenth longer. Under biaxial strain the crystal is a film on the named plane with a free face, and under uniaxial stress a bar along the named direction with free sides, both by linear elasticity.", "notes": [], "host_crystal": {"space_group": "Fm-3m", "a_b_c_Å": {"PBEsol": [4.083, 4.083, 4.083], "r²SCAN": [4.124, 4.124, 4.124], "RPBE": [4.198, 4.198, 4.198]}, "volume_per_atom_Å3": {"PBEsol": 17.01, "r²SCAN": 17.54, "RPBE": 18.5}, "bulk_modulus_GPa": {"PBEsol": 175, "r²SCAN": 154, "RPBE": 121}, "elastic_constants_in_PBEsol_GPa": {"C11": 193, "C12": 166, "C44": 34}}, "structure_in_PBEsol": {"point_group_within_0.04_Å": "m-3m", "in_words": "One Cu has 12 Au at 2.84 Å, and lies on a site of Au, which in the perfect crystal has 12 neighbours at a mean 2.89 Å.", "nearest_atoms_Å": ["Cu 0.00 0.00 0.00", "Au 2.01 2.01 0.00", "Au 2.01 0.00 2.01", "Au 2.01 0.00 -2.01", "Au -2.01 2.01 0.00", "Au -2.01 -2.01 0.00", "Au 0.00 -2.01 -2.01", "Au -2.01 0.00 2.01", "Au 0.00 2.01 2.01", "Au 0.00 -2.01 2.01", "Au 2.01 -2.01 0.00", "Au -2.01 0.00 -2.01", "Au 0.00 2.01 -2.01"]}, "Bader_charges_and_volumes_in_PBEsol": "Cu +0.40 e and 11.6 Å³", "elastic_dipole_eV": {"PBEsol": [-5.2, -5.2, -5.2, 0.0, 0.0, 0.0], "r²SCAN": [-4.9, -4.9, -4.9, 0.0, 0.0, 0.0], "RPBE": [-3.9, -3.9, -3.9, 0.0, 0.0, 0.0]}, "relaxation_volume_Å3": {"PBEsol": -4.7, "r²SCAN": -5.1, "RPBE": -5.1}, "slopes_of_the_formation_energy": {"meV_per_%_of_biaxial_strain": {"(1 1 1)": {"PBEsol": 32, "r²SCAN": 26, "RPBE": 22}}, "meV_per_%_of_strain_under_uniaxial_stress": {"[1 0 0]": {"PBEsol": 4, "r²SCAN": 3, "RPBE": 3}}}, "agreement_of_the_methods": "Each of the defect's volumes and slopes has 3 methods. Of the 2 that aren't close to zero, they agree on every sign, and their range is a median 19% of the largest size.", "series_in_PBEsol": {"hydrostatic_pressure": {"volume_change_%": [-1.5, 0.0, 1.5], "pressure_GPa": [2.75, 0.0, -2.5], "defect": {"change_in_formation_energy_meV": [-81, 0, 75], "mean_distance_from_Cu_to_its_12_nearest_Au_Å": [2.823, 2.837, 2.851]}}, "biaxial_strain_on_(1 1 1)": {"strain_%": [-2.0, -1.0, 0.0, 1.0, 2.0], "stress_GPa": [-4.1, -1.83, 0.0, 1.45, 2.59], "volume_change_per_unit_strain": 0.62, "defect": {"change_in_formation_energy_meV": [-82, -38, 0, 28, 49], "mean_distance_from_Cu_to_its_12_nearest_Au_Å": [2.825, 2.831, 2.837, 2.842, 2.847]}}, "uniaxial_stress_along_[1 0 0]": {"strain_%": [-1.0, 0.0, 1.0], "stress_GPa": [-0.35, 0.0, 0.42], "volume_change_per_unit_strain": 0.07, "defect": {"change_in_formation_energy_meV": [-4, 0, 3], "mean_distance_from_Cu_to_its_12_nearest_Au_Å": [2.836, 2.837, 2.838]}}}, "run_times": ["PBEsol relaxation, in the DFT code (108 atoms): 36 s on 32 vCPUs (AMD EPYC).", "PBEsol relaxation and search for lower states of the perfect supercell, in the DFT code (108 atoms): 96 s on 32 vCPUs (Intel Xeon).", "PBEsol relaxation and search for lower states, in the DFT code (108 atoms): 111 s on 32 vCPUs (AMD EPYC).", "PBEsol relaxations and searches for lower states under strain of the perfect supercell, in the DFT code, 3 runs (108 atoms): 174 to 736 s each on 32 vCPUs (AMD EPYC).", "PBEsol relaxations and searches for lower states under strain, in the DFT code, 3 runs (108 atoms): 366 to 892 s each on 32 vCPUs (AMD EPYC).", "r²SCAN relaxation and search for lower states of the perfect supercell, in the DFT code (108 atoms): 199 s on 32 vCPUs (AMD EPYC).", "r²SCAN relaxation and search for lower states, in the DFT code (108 atoms): 421 s on 32 vCPUs (Intel Xeon).", "RPBE relaxation and search for lower states of the perfect supercell, in the DFT code (108 atoms): 80 s on 32 vCPUs (AMD EPYC).", "RPBE relaxation and search for lower states, in the DFT code (108 atoms): 156 s on 32 vCPUs (Intel Xeon)."]}